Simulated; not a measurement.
{"formula": "Lu2O3", "space_group": "Ia-3", "property": "barrier to an ion's migration", "of": {"ion": "O", "charge": -2, "mechanism": "vacancy", "path": "the easiest"}, "method": {"name": "r²SCAN in a supercell, on paths from nudged elastic bands in the learned potential PET-MAD", "program": "The DFT code, with UPET 0.3.1 and ASE 3.30 for the paths", "known_error": "For doubly charged ions in crystals without moments we have compared only four barriers with measurements, which plain r²SCAN missed by 0.1 to 0.3 eV, three of them too low."}, "notes": ["The barrier is the least energy, above the lowest form of one isolated vacancy, at which the hops that were found join into an endless path. The energy to make the vacancy, its binding to other defects, and zero-point motion are left out.", "The supercell has 80 atoms and repeats every 10.4 Å, with the crystal's lattice held. The vacancy is made by removing O²⁻, against a uniform background charge, so no polaron goes with it.", "The potential's own values come from structures that the learned potential PET-MAD relaxed and DFT didn't. The potential was trained on r²SCAN, and has no notion of charge.", "Fixed settings of the search for hops, unless a run says otherwise: BFGS relaxes the defect's forms to 0.015 eV/Å or for 150 steps, whichever comes first. A band starts with 5 to 9 images between its ends, and has springs of 1 eV/Å² and the improved tangent. FIRE moves it to 0.3 eV/Å or for 25 steps, and then, with its top image climbing and looser limits for the others, to 0.04 eV/Å or for 80 steps. A band that passes a resting place is split there. A top image that hasn't settled is then moved on its own, by BFGS. A hop is given up if its ends relax to other places, if over 0.12 eV/Å is left on its top image, or if an atom jumps over 2.2 Å between images. In a larger cell BFGS relaxes each form and saddle to 0.01 eV/Å or for 110 steps, with a saddle kept from moving along its band. Any band still running 120 minutes into the search is stopped, and so is any relaxation at 180 minutes.", "Fixed settings of DFT's correction of a hop: it takes up to 10 quasi-Newton steps, which start from the potential's force constants and move no atom over 0.2 Å. They end once the next is predicted to change the energy by under 0.02 eV, or 0.06 after the last that is allowed, and that change is added. A saddle whose first forces reach 0.15 eV/Å (rms) is also tested by a step off it, if any step is left.", "The remaining notes are on the crystal's structure and ground state.", "The gap in r²SCAN is typically 20 to 30% too narrow, by our tests."], "caution": "Some of these results are doubtful; see the notes after them.", "structure": {"cell": {"a": 10.359}, "sites": [["Lu", "8a", 0, 0, 0], ["Lu", "24d", 0.2831, 0, 0.25], ["O", "48e", 0.0975, 0.1417, 0.6299]], "relaxed_in": "r²SCAN", "starting_structure": "a calculated one from the Materials Project"}, "values": {"barrier_eV": 1.06, "path_crosses_the_crystal": "in all three directions", "hops_calculated_in_DFT": [{"between": "two O sites", "length_Å": 2.86, "saddle_above_the_lowest_form_eV": 1.06}], "neighbours_of_the_moving_ion": {"at_the_limiting_saddle": "2 Lu at 2.05 Å and 3 O at 2.76 to 3.11 Å", "nearest_other_atom_there": "Lu at 2.99 Å", "nearest_Lu_there_had_they_not_moved": "1.75 to 1.86 Å", "nearest_Lu_when_it_is_on_its_lattice_site": "4 at 2.19 to 2.29 Å"}, "by_the_learned_potential_alone": {"barrier_without_size_correction_eV": 1.11, "energies_along_the_limiting_hop_without_size_correction_eV": [0.0, 0.22, 0.75, 1.11, 0.83, 0.28, 0.0], "limiting_hop_bows_by_Å": 0.4}}, "ground_state": {"method": "r²SCAN", "program": "dft", "energy_above_hull_meV_per_atom": 0, "magnetic_order": "none"}, "notes_on_the_results": {"notes": ["The path also needs 1 other kind of hop, with a lower saddle, which this calculation left to the potential.", "The barrier isn't corrected for the strain between the defect and its periodic copies, which is often worth 0.1 eV. The potential's correction, from a cell of 320 atoms (17.9 Å), wasn't applied, since its energies, on structures that it relaxed and DFT didn't, shift there against each other by up to 0.13 eV, which for an anion's vacancy may come from a change of its charge in the potential, and not from strain. By a sum over point charges, the charge's interaction with its copies makes the barrier too high by about 0.5 eV divided by the static permittivity, which wasn't calculated.", "On the potential's vacancy and saddle, r²SCAN found forces of 0.43 eV/Å (rms). Relaxing them in r²SCAN moved atoms by up to 0.16 Å. That took 2 steps for the vacancy and 1 step for the saddle.", "In the supercell the potential has 1.11 eV for the saddle that limits its own easiest path, and on the same structures, with no atom moved, a second potential, PET-OMat, has 1.30 eV.", "The search follows a limited number of forms and hops, and can miss a lower path. Of 8 candidate hops, 6 were followed to a saddle.", "The remaining notes are on the crystal's structure and ground state.", "Learned potentials relaxed some other structures of this formula and put them higher, and DFT didn't calculate them, so one may still be lower."]}, "run_times": {"this_property": ["The learned potential PET-MAD, relaxations and nudged elastic bands for a vacancy's hops (79 atoms, at least 6 paths, minima and saddles relaxed again with 319 atoms): 6.3 min on 16 vCPUs (AMD EPYC).", "The learned potential PET-MAD, finite-difference Hessian to precondition DFT's steps, 2 runs (79 atoms): 64 to 66 s each on 4 vCPUs (AMD EPYC).", "r²SCAN single point, 5 runs (79 atoms, 1 k-point, charged cell): 25 to 29 s each on 4 vCPUs (AMD EPYC), summing to 2.2 min.", "Together these used 2.0 vCPU-hours."]}}